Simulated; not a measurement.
{"formula": "PdGeTeS2", "space_group": "C2/m", "property": "Bader charges", "method": {"name": "r²SCAN+rVV10, with Bader's analysis of the density", "program": "our DFT code", "known_error": "In our tests on over 100 crystals, our DFT code's and VASP's mean charges of an element differed by 0.01 e in the median, and by about 0.3 e at most, in perchlorates, where our DFT code's match a calculation with all the electrons."}, "notes": ["Sites are numbered by element in the order of the structure's list, and are given only where an element's atoms differ by 0.05 e or more.", "A Bader charge is not an oxidation state: in a salt it's usually smaller, and in an alloy it also counts how the atoms share the space.", "Our own script averages the atoms' charges, and gives any maximum of the density on a bond between two like atoms of a non-metal or metalloid to those atoms.", "The values leave out spin–orbit coupling.", "The remaining notes are on the crystal's structure and ground state.", "Without spin–orbit coupling, a narrow gap in r²SCAN+rVV10 of a compound of Sb, Te, Hg or Tl can be too wide as well as too narrow."], "values": {"mean_charges_e": {"Pd": 0.1, "Ge": 1.12, "Te": 0.13, "S": -0.68}, "charges_of_unlike_sites_e": {"S1": -0.73, "S2": -0.62}, "mean_basin_volumes_Å3": {"Pd": 20.7, "Ge": 14.9, "Te": 31.4, "S": 27.1}}, "structure": {"cell": {"a": 14.721, "b": 3.57, "c": 9.661, "beta": 107.32}, "sites": [["Pd", "4i", 0.1213, 0, 0.4937], ["Ge", "4i", 0.412, 0, 0.1873], ["Te", "4i", 0.4032, 0, 0.7055], ["S", "4i", 0.131, 0, 0.9622], ["S", "4i", 0.3252, 0, 0.3391]], "relaxed_in": "r²SCAN+rVV10", "starting_structure": "a calculated one from the Open Quantum Materials Database"}, "ground_state": {"method": "r²SCAN+rVV10", "program": "our DFT code", "energy_above_hull_meV_per_atom": 79, "magnetic_order": "none"}, "run_times": {"this_property": ["Our DFT code, r²SCAN+rVV10 single point with Bader charges (10 atoms, 180 k-points): 12 s on 16 vCPUs (AMD EPYC)."]}}